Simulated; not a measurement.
{"formula": "HgCd3O4", "space_group": "Pmn2_1", "property": "plasma frequency and Fermi velocity", "method": {"name": "r²SCAN", "program": "The DFT code and BoltzTraP2 26.3.1", "known_error": "In our tests on 28 metals, its plasma frequencies missed the measured ones by 13% in the median and were mostly too high, most of all in the magnets Fe and FeSn, at 1.7 and 2.6 times the measured."}, "caution": "Some of these results are doubtful; see the notes after them.", "structure": {"cell": {"a": 7.36, "b": 6.37, "c": 5.66}, "sites": [["Hg", "2a", 0, 0.1674, 0], ["Cd", "2a", 0, 0.835, 0.4926], ["Cd", "4b", 0.2489, 0.3326, 0.4929], ["O", "2a", 0, 0.1661, 0.589], ["O", "2a", 0, 0.8243, 0.1002], ["O", "4b", 0.2434, 0.6626, 0.6007]], "relaxed_in": "r²SCAN", "starting_structure": "a calculated one from the Alexandria database"}, "values": {"plasma_frequency_eV": null, "rms_fermi_velocity_1e5_m_per_s": null, "resistivity_times_mean_free_path_1e-16_ohm_m2": null}, "ground_state": {"method": "r²SCAN", "program": "dft", "energy_above_hull_meV_per_atom": 113, "magnetic_order": "none"}, "notes_on_the_results": {"notes": ["BoltzTraP2 interpolated the bands from 6375 irreducible k-points. The sums over the Fermi surface are at 300 K, without spin–orbit coupling. The plasma frequency is Drude's, unscreened. All electrons are taken to have one mean free path λ, which isn't calculated. Correlations that make electrons heavier are left out. The figures below failed a check, so they are only a guide, and aren't given as values.", "The plasma frequency is 0.29 eV along a, 0.29 along b and 0.19 along c, with a root mean square of 0.26. The root-mean-square velocity is 2.79 × 10⁵ m/s.", "The resistivity times λ is 2200 × 10⁻¹⁶ Ω m² along a, 2300 along b and 5400 along c, with a harmonic mean of 2800. A product of over 999 isn't given as a value, since it is only rough, and the k-mesh's noise can make it far too low.", "With under 0.02 states per eV and atom at the Fermi level the sums are unsure, since the k-meshes may miss or misjudge such small pockets of carriers. The valence and conduction bands overlap by next to nothing, if at all, so the number of carriers depends strongly on the temperature.", "A plasma frequency under 0.2 eV may be mostly the k-mesh's noise.", "The remaining notes are on the crystal's structure and ground state.", "The ground state's bands, in r²SCAN, touch or overlap only slightly, and that functional can close a real gap."]}, "run_times": {"this_property": ["r²SCAN single point with band energies, 16 runs (16 atoms, 160 k-points): from 13 s (bands at 63 k-points) to 1.7 min (bands at 1,275 k-points) on 16 vCPUs (AMD EPYC), summing to 15 min.", "BoltzTraP2, band interpolation and Boltzmann transport, 5 runs (16 atoms, 5 bands): from 2 s (63 irreducible k-points) to 30 s (2,376 irreducible k-points) on 4 vCPUs (Intel Xeon), summing to 41 s.", "BoltzTraP2, band interpolation and Boltzmann transport (16 atoms, 5 bands, 6,375 irreducible k-points): 1.8 min on 32 vCPUs (AMD EPYC).", "Together these used 5.1 vCPU-hours."]}}